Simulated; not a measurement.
{"formula": "CaMgAgZn2", "space_group": "Imm2", "property": "plasma frequency and Fermi velocity", "method": {"name": "r²SCAN", "program": "The DFT code and BoltzTraP2 26.3.1", "known_error": "In our tests on 28 metals, its plasma frequencies missed the measured ones by 13% in the median and were mostly too high, most of all in the magnets Fe and FeSn, at 1.7 and 2.6 times the measured."}, "notes": ["BoltzTraP2 interpolated the bands from 2236 irreducible k-points. The sums over the Fermi surface are at 300 K, without spin–orbit coupling. The plasma frequency is Drude's, unscreened. All electrons are taken to have one mean free path λ, which isn't calculated. Correlations that make electrons heavier are left out."], "structure": {"cell": {"a": 4.191, "b": 4.118, "c": 12.054}, "sites": [["Ca", "2a", 0, 0, 0], ["Mg", "2b", 0, 0.5, 0.2525], ["Ag", "2a", 0, 0, 0.6102], ["Zn", "2a", 0, 0, 0.3966], ["Zn", "2b", 0, 0.5, 0.7633]], "relaxed_in": "r²SCAN", "starting_structure": "a calculated one from the Alexandria database"}, "values": {"plasma_frequency_eV": 6.68, "rms_fermi_velocity_1e5_m_per_s": 8.46, "resistivity_times_mean_free_path_1e-16_ohm_m2": 9.96, "lowest_plasma_frequency_eV": 6.58, "highest_plasma_frequency_eV": 6.87, "resistivity_times_mean_free_path_along_best_axis_1e-16_ohm_m2": 9.2, "resistivity_times_mean_free_path_along_worst_axis_1e-16_ohm_m2": 10.6}, "ground_state": {"method": "r²SCAN", "program": "dft", "energy_above_hull_meV_per_atom": 70, "magnetic_order": "none"}, "notes_on_the_results": {"notes": ["The plasma frequency is 6.87 eV along a, 6.59 along c and 6.58 along b, with a root mean square of 6.68. On their own k-mesh, these sums have 0.50 states per eV and atom at the Fermi level.", "The resistivity times λ is 9.20 × 10⁻¹⁶ Ω m² along a, 10.2 along b and 10.6 along c, with a harmonic mean of 9.96."]}, "run_times": {"this_property": ["r²SCAN single point with band energies, 5 runs (5 atoms, 400 k-points): from 14 s (bands at 143 k-points) to 42 s (bands at 320 k-points) on 4 vCPUs (AMD EPYC), summing to 2.0 min.", "r²SCAN single point with band energies, 3 runs (5 atoms, 400 k-points): from 14 s to 16 s (both of those: bands at 1,118 k-points) on 16 vCPUs (AMD EPYC), summing to 46 s.", "BoltzTraP2, band interpolation and Boltzmann transport, 4 runs (5 atoms, 5 bands): from 12 s (322 irreducible k-points) to 30 s (2,236 irreducible k-points) on 4 vCPUs (Intel Xeon), summing to 68 s.", "Together these used 25 vCPU-minutes."]}}